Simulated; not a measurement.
{"property": "how strain changes a point defect's energies", "host": "WC-type TaN", "formula": "TaN", "defect": "Si on a site of Ta", "symbol": "Si_Ta", "method": "Plane-wave PAW DFT, in a supercell of 96 sites with 5×5×4 k-points, Methfessel–Paxton smearing of 0.2 eV and the defect's own symmetry, at 0 K and without vibrations, dispersion or spin–orbit coupling. It started on that site and was rattled and relaxed, and no other site was searched. PBEsol relaxed the atoms to 0.005 eV/Å without strain, and to 0.01 at each strain of the series. r²SCAN and RPBE each moved the atoms again, without strain. Each method has its own lattice and elastic constants, and its cutoff's middle is 510 eV in PBEsol, 570 eV in r²SCAN and 510 eV in RPBE. Each relaxed cell was searched for lower electronic states of that symmetry. A strained one starts from the unstrained structure and magnetic order, so another form may come lower under strain. Dipoles come from the stress less the perfect supercell's, averaged over the defect's own symmetry.", "known_error": "On about 4×4×4 k-points the main method (PBEsol, or RPBE in Fe, Co and Ni) missed 63 measured volumes of solutes and vacancies in elemental metals by just over 25% of their mean size on average, with every clear sign right, which narrowly fails a mark that was set beforehand. It was worst in iron and for both vacancies that were checked, whose contractions came out about twice the measured ones. No compound was checked. The series' departures from straight lines depend on the k-mesh, and are unsure.", "definitions": "Strain and stress are positive in tension. The conventional cell's a lies along x and its b in the plane of x and y, and tensors are listed as xx, yy, zz, yz, xz and xy. The elastic dipole is minus the formation energy's slope in the strain, with the atoms' chemical potentials fixed. The relaxation volume is that energy's slope in the pressure, where 1 Å³ is 6.24 meV/GPa. It's the crystal's change of volume at a fixed number of sites. An atom's listed neighbours are only its nearest, and may leave out bonds that are over about a tenth longer. Under biaxial strain the crystal is a film on the named plane with a free face, and under uniaxial stress a bar along the named direction with free sides, both by linear elasticity.", "notes": ["In this host the slopes under biaxial strain or uniaxial stress may depend on the k-mesh. In three of eight repeats on a finer k-mesh in non-cubic metals, a single defect's slope under biaxial strain or uniaxial stress moved by 12 to 17%, while its volume held.", "In PBEsol the program doubted the state or energy of the defect (carriers_across_gap).", "In r²SCAN the program doubted the state or energy of the defect (carriers_across_gap).", "In RPBE the program doubted the state or energy of the defect (carriers_across_gap)."], "host_crystal": {"space_group": "P-6m2", "a_b_c_Å": {"PBEsol": [2.924, 2.924, 2.871], "r²SCAN": [2.936, 2.936, 2.885], "RPBE": [2.964, 2.964, 2.913]}, "volume_per_atom_Å3": {"PBEsol": 10.63, "r²SCAN": 10.77, "RPBE": 11.08}, "bulk_modulus_GPa": {"PBEsol": 359, "r²SCAN": 356, "RPBE": 319}, "elastic_constants_in_PBEsol_GPa": {"C11": 666, "C12": 216, "C13": 156, "C33": 852, "C44": 254, "C66": 225}}, "structure_in_PBEsol": {"point_group_within_0.04_Å": "3m", "in_words": "One Si has 3 N at 2.12 Å, and lies 0.23 Å from a site of Ta, which in the perfect crystal has 6 neighbours at a mean 2.22 Å.", "nearest_atoms_Å": ["Si 0.00 0.00 0.00", "N 1.47 -0.85 1.28", "N -1.47 -0.85 1.28", "N 0.00 1.69 1.28"]}, "Bader_charges_and_volumes_in_PBEsol": "Si +1.07 e and 10.3 Å³; the perfect host's N -1.57 e and 9.6 Å³; the perfect host's Ta +1.57 e and 11.6 Å³", "elastic_dipole_eV": {"PBEsol": [-6.4, -6.4, 3.7, 0.0, 0.0, 0.0], "r²SCAN": [-6.9, -6.9, 5.7, 0.0, 0.0, 0.0], "RPBE": [-5.6, -5.6, 4.8, 0.0, 0.0, 0.0]}, "relaxation_volume_Å3": {"PBEsol": -1.5, "r²SCAN": -1.4, "RPBE": -1.3}, "slopes_of_the_formation_energy": {"meV_per_%_of_biaxial_strain": {"(0 0 1)": {"PBEsol": 141, "r²SCAN": 157, "RPBE": 128}}, "meV_per_%_of_strain_under_uniaxial_stress": {"[1 0 0]": {"PBEsol": 50, "r²SCAN": 56, "RPBE": 45}}}, "agreement_of_the_methods": "Each of the defect's volumes and slopes has 3 methods. Of the 3 that aren't close to zero, they agree on every sign, and their range is a median 18% of the largest size.", "series_in_PBEsol": {"hydrostatic_pressure": {"volume_change_%": [-1.5, 0.0, 1.5], "pressure_GPa": [5.57, 0.0, -5.19], "defect": {"change_in_formation_energy_meV": [-59, 0, 45], "mean_distance_from_Si_to_its_3_nearest_N_Å": [2.117, 2.123, 2.131]}}, "biaxial_strain_on_(0 0 1)": {"strain_%": [-2.0, -1.0, 0.0, 1.0, 2.0], "stress_GPa": [-17.87, -8.59, 0.0, 7.93, 15.24], "volume_change_per_unit_strain": 1.63, "defect": {"change_in_formation_energy_meV": [-346, -158, 0, 124, 213], "mean_distance_from_Si_to_its_3_nearest_N_Å": [2.056, 2.087, 2.123, 2.171, 2.245]}}, "uniaxial_stress_along_[1 0 0]": {"strain_%": [-1.0, 0.0, 1.0], "stress_GPa": [-6.01, 0.0, 5.63], "volume_change_per_unit_strain": 0.58, "defect": {"change_in_formation_energy_meV": [-46, 0, 54], "mean_distance_from_Si_to_its_3_nearest_N_Å": [2.11, 2.123, 2.138]}}}, "run_times": ["PBEsol relaxation, in the DFT code (96 atoms): 57 s on 32 vCPUs (Intel Xeon).", "PBEsol relaxation and search for lower states of the perfect supercell, in the DFT code (96 atoms): 102 s on 32 vCPUs (AMD EPYC).", "PBEsol relaxation and search for lower states, in the DFT code (96 atoms): 583 s on 32 vCPUs (AMD EPYC).", "PBEsol relaxations and searches for lower states under strain of the perfect supercell, in the DFT code, 3 runs (96 atoms): 244 to 500 s each on 32 vCPUs (AMD EPYC).", "PBEsol relaxations and searches for lower states under strain, in the DFT code, 3 runs (96 atoms): 1,257 to 1,475 s each on 32 vCPUs (AMD EPYC, Intel Xeon).", "r²SCAN relaxation and search for lower states of the perfect supercell, in the DFT code (96 atoms): 177 s on 32 vCPUs (AMD EPYC).", "r²SCAN relaxation and search for lower states, in the DFT code (96 atoms): 1,182 s on 32 vCPUs (Intel Xeon).", "RPBE relaxation and search for lower states of the perfect supercell, in the DFT code (96 atoms): 99 s on 32 vCPUs (AMD EPYC).", "RPBE relaxation and search for lower states, in the DFT code (96 atoms): 649 s on 32 vCPUs (Intel Xeon)."]}